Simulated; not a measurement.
{"material": "amorphous SiO₂/largely crystalline HfO₂ with an oxide layer of 75% Dy and 25% Nb", "family": "dipole layers between amorphous silica and largely crystalline hafnia", "design": {"dopant": "Dy", "codopant": "Nb", "share": 25}, "added_cations_1e14_per_cm2": {"Dy": 5.44, "Nb": 1.81}, "method": "Learned potentials made this structure. NEP89 quenched the two films, and PET-MAD relaxed them, and then, with every mass set to 25 u, melted the middle of the stack at 5000 K, held it at 3200 K for 4.5 ps, cooled it to 1400 K in 9 ps and then to 100 K, and relaxed it. r²SCAN in our DFT code at 500 eV (PAW, Γ point, dipole correction) then relaxed it for up to 12 steps, towards 0.12 eV/Å. Atoms tagged 0 stayed where the potentials put them, and those tagged 2 moved as one body. The undoped stacks' and crystalline oxides' values were calculated beforehand in our DFT code, with the same PAW files. A threshold shift is the vacuum step of a blank, which is the same stack with a layer of HfO₂, less this stack's. The learned potential is poor for open 4f shells, so it melted Y in place of Dy, and only the DFT relaxation tells the two apart. There Dy is trivalent, with its 4f electrons held in the core, so their levels are left out of the gap.", "check_against_measurements": "This method missed its check: for six elements, differences between mean shifts were 0.32 V off, where 0.25 was allowed and predicting no change gives 0.44. That supports a large change's direction, and not its size. The other quantities are unchecked. Measured with Dy alone, in other stacks: about −0.25 V from a 1 nm cap, of which an unknown share reached the interface (Van Elshocht et al., Journal of Vacuum Science and Technology B 27, 209, 2009). No measured shift was compared for Nb.", "limits": "There is no silicon channel, gate metal or fixed charge, and the layer was put at the interface by hand. The potentials have no explicit long-range electrostatics. PET-MAD's energies favour large dipoles more than r²SCAN's do, so it probably exaggerates differences between layers. The slab's free faces can set its gap. The melt's height is fixed by an assumed volume for each oxide, which the added thickness mostly repeats.", "note": "This is one small glass. Its step scatters from glass to glass by 0.6 to 1.2 V, depending on the layer, so only the mean of many is a prediction. A state's shares are as our DFT code divides it among the atoms, and another division would give other shares.", "caution": "Some of these results are doubtful; see the notes after them.", "zero_of_the_shifts": "The blank only adds HfO₂ to HfO₂, which should shift nothing, yet its vacuum step lies 0.26 ± 0.05 V from that of the stack with no layer, for an unknown cause. So the zero of these shifts is unsure by about that much, and those from the blank were mostly more negative than the measured ones.", "threshold_shift_of_all_cells_V": {"mean": -0.32, "standard_error": 0.066, "cells": 128, "mean_from_the_stack_with_no_layer": -0.056}, "r2SCAN": {"vacuum_step_hafnia_less_silica_eV": -0.312, "slab_gap_eV": 3.442, "highest_filled_state_shares": {"O": 0.94, "Si": 0.0, "Hf": 0.05, "Dy": 0.01, "Nb": 0.0}, "lowest_empty_state_shares": {"O": 0.37, "Si": 0.0, "Hf": 0.05, "Dy": 0.03, "Nb": 0.54}, "threshold_shift_V": -1.281, "largest_force_left_eV_per_angstrom": 0.26, "dopants": {"Dy": {"effective_coordination_number": 5.71, "oxygen_bond_angstrom": 2.283, "share_of_its_oxygens_on_Si": 0.2, "share_of_its_oxygens_on_Hf": 0.73}, "Nb": {"effective_coordination_number": 4.45, "oxygen_bond_angstrom": 1.92, "share_of_its_oxygens_on_Si": 0.0, "share_of_its_oxygens_on_Hf": 0.75}}, "Si_O_Si_bridges": 44, "oxygens_on_one_Si": 8, "O_O_bonds": 0}, "structure_from_the_learned_potentials": {"cell_angstrom": [10.5, 10.5, 29.0], "elements": "O O O Si O O Si O O Si Si Si O O Si Si O Si O Si O Si Si Si O O Si O Si O O O Si Si O O Si O O Si O O Si O O O O O O O O O O Si O Si Si O O Si O O O O O O O O Si O O O O O O O Hf Hf Hf Hf Hf Hf O Hf O Hf O O O O Hf O Hf O O O Hf O O Hf O O O O O O Hf Hf O O O O Hf Hf O O O O O O O O O O Hf O O O O O Hf Hf Hf Hf O Hf O Hf O O O O O Hf Dy O Nb O Dy Dy O O O O Dy O O Dy O O O O O O Dy Nb", "tags": "1001000010000011101111011111001000101000010000101111001100011000011101012112222121111112122211222211221111112121212121112122212122112222121212211111111111111111111111", "positions_angstrom": [[0.073, 9.238, 17.415], [1.394, 6.51, 7.31], [8.62, 4.161, 5.052], [0.636, 6.588, 10.946], [8.257, 10.079, 8.592], [5.277, 7.773, 5.524], [3.845, 8.242, 6.092], [9.301, 0.424, 6.49], [4.799, 8.453, 9.921], [4.896, 7.31, 8.802], [1.675, 0.043, 8.678], [8.517, 4.153, 8.18], [9.757, 8.275, 7.223], [2.667, 0.768, 7.641], [7.824, 10.315, 10.152], [7.129, 2.492, 10.938], [5.785, 2.316, 11.844], [6.628, 7.547, 6.378], [4.475, 6.025, 9.711], [2.607, 0.409, 11.72], [4.082, 2.26, 9.829], [7.711, 8.004, 12.15], [4.367, 3.67, 6.095], [5.234, 9.287, 11.187], [8.225, 1.244, 10.877], [8.235, 4.511, 18.125], [8.507, 5.186, 11.049], [0.764, 7.73, 12.071], [2.022, 5.938, 5.927], [6.277, 7.185, 7.945], [8.448, 9.132, 11.151], [3.202, 4.806, 5.96], [3.911, 0.792, 6.63], [8.727, 9.536, 7.141], [6.564, 2.638, 9.402], [3.847, 7.892, 7.696], [8.404, 4.434, 16.443], [3.892, 2.138, 5.672], [4.679, 3.568, 7.684], [0.535, 7.675, 8.03], [0.061, 2.708, 6.221], [7.643, 6.47, 11.603], [7.195, 4.681, 5.722], [7.486, 8.92, 6.31], [1.434, 8.998, 8.274], [0.747, 5.16, 5.21], [2.674, 6.958, 19.891], [3.81, 9.864, 5.849], [0.094, 7.149, 9.504], [6.221, 10.357, 10.451], [6.145, 8.478, 12.277], [3.144, 1.878, 12.149], [7.202, 4.192, 7.26], [10.064, 4.243, 5.872], [10.047, 5.437, 11.417], [3.61, 5.816, 11.131], [5.148, 2.332, 8.613], [7.341, 6.294, 5.661], [0.371, 0.977, 8.476], [4.275, 2.745, 11.371], [2.176, 0.202, 10.19], [2.702, 7.331, 5.338], [9.688, 4.899, 7.323], [8.979, 2.593, 8.297], [5.714, 4.137, 5.244], [2.043, 5.81, 10.694], [4.053, 4.312, 11.61], [8.291, 5.06, 9.468], [9.943, 1.676, 7.345], [3.805, 6.838, 12.371], [5.21, 1.019, 7.626], [3.904, 9.854, 11.955], [10.01, 0.764, 23.948], [1.455, 10.399, 12.697], [8.254, 7.35, 18.197], [1.261, 3.158, 21.932], [3.013, 4.575, 22.413], [1.261, 1.912, 23.52], [8.267, 7.157, 23.523], [1.299, 5.476, 19.468], [6.513, 4.576, 22.413], [1.045, 3.117, 16.551], [5.584, 1.743, 15.047], [8.374, 5.922, 19.627], [2.761, 4.276, 20.353], [1.602, 10.11, 16.25], [8.43, 0.081, 15.112], [8.272, 8.406, 21.94], [10.367, 6.86, 19.596], [1.262, 5.685, 22.133], [10.014, 9.821, 22.426], [1.264, 8.407, 21.94], [1.552, 2.185, 20.021], [4.134, 7.015, 15.949], [10.017, 8.453, 23.902], [3.012, 8.455, 23.896], [8.262, 1.91, 23.518], [3.01, 3.207, 23.888], [3.307, 9.531, 15.034], [7.258, 1.208, 16.293], [10.011, 3.206, 23.893], [4.762, 0.437, 22.129], [9.839, 4.516, 20.297], [2.778, 9.159, 17.527], [5.204, 8.715, 18.472], [9.888, 1.841, 19.988], [4.62, 7.587, 19.959], [4.63, 9.083, 16.517], [4.764, 5.689, 22.125], [2.684, 1.543, 16.024], [6.51, 3.206, 23.884], [1.175, 3.41, 18.49], [3.01, 9.823, 22.422], [7.866, 8.828, 19.571], [3.017, 6.012, 23.941], [4.641, 5.804, 18.517], [8.264, 0.433, 22.134], [8.377, 1.868, 17.915], [9.683, 9.625, 20.073], [3.529, 1.753, 19.758], [3.012, 0.767, 23.944], [2.624, 4.03, 15.657], [1.26, 0.435, 22.135], [4.76, 3.163, 21.929], [6.512, 9.824, 22.421], [6.725, 7.148, 20.199], [6.514, 6.013, 23.94], [4.381, 3.354, 17.539], [8.268, 3.157, 21.932], [8.265, 5.686, 22.129], [8.148, 2.869, 19.685], [4.917, 0.34, 19.311], [4.761, 1.912, 23.514], [4.765, 7.159, 23.519], [10.013, 6.011, 23.945], [10.014, 4.572, 22.417], [7.989, 9.932, 17.831], [1.264, 7.158, 23.524], [6.855, 4.486, 20.293], [6.515, 8.455, 23.893], [3.435, 9.532, 20.258], [4.763, 8.411, 21.937], [6.51, 0.766, 23.942], [9.832, 0.485, 18.365], [9.811, 9.848, 13.43], [0.249, 1.257, 16.576], [4.212, 2.671, 15.829], [8.436, 8.111, 13.565], [6.038, 6.422, 14.775], [8.578, 8.37, 16.296], [4.992, 4.626, 15.441], [0.622, 8.988, 14.813], [7.609, 3.151, 15.867], [7.908, 3.77, 11.585], [1.37, 8.752, 19.393], [1.309, 0.501, 19.001], [9.997, 4.235, 16.133], [2.437, 8.365, 13.382], [1.991, 5.703, 17.566], [7.872, 5.849, 15.783], [6.285, 1.961, 19.596], [6.368, 8.368, 15.711], [6.412, 9.935, 20.366], [5.336, 0.483, 17.251], [4.824, 3.662, 19.671], [3.74, 5.433, 16.898]]}, "structure_after_r2SCAN": {"cell_angstrom": [10.5, 10.5, 29.0], "elements": "O O O Si O O Si O O Si Si Si O O Si Si O Si O Si O Si Si Si O O Si O Si O O O Si Si O O Si O O Si O O Si O O O O O O O O O O Si O Si Si O O Si O O O O O O O O Si O O O O O O O Hf Hf Hf Hf Hf Hf O Hf O Hf O O O O Hf O Hf O O O Hf O O Hf O O O O O O Hf Hf O O O O Hf Hf O O O O O O O O O O Hf O O O O O Hf Hf Hf Hf O Hf O Hf O O O O O Hf Dy O Nb O Dy Dy O O O O Dy O O Dy O O O O O O Dy Nb", "tags": "1001000010000011101111011111001000101000010000101111001100011000011101012112222121111112122211222211221111112121212121112122212122112222121212211111111111111111111111", "positions_angstrom": [[-0.074, 8.491, 16.866], [1.394, 6.51, 7.31], [8.62, 4.161, 5.052], [0.608, 6.532, 10.856], [8.257, 10.079, 8.592], [5.277, 7.773, 5.524], [3.845, 8.242, 6.092], [9.301, 0.424, 6.49], [4.813, 8.374, 9.969], [4.896, 7.31, 8.802], [1.675, 0.043, 8.678], [8.517, 4.153, 8.18], [9.757, 8.275, 7.223], [2.667, 0.768, 7.641], [7.831, 10.258, 10.15], [7.151, 2.432, 10.92], [5.816, 2.238, 11.829], [6.628, 7.547, 6.378], [4.448, 5.955, 9.575], [2.629, 0.317, 11.728], [4.088, 2.134, 9.814], [7.755, 7.91, 12.1], [4.367, 3.67, 6.095], [5.294, 9.249, 11.197], [8.234, 1.193, 10.84], [8.052, 3.781, 17.476], [8.486, 5.132, 11.047], [0.738, 7.767, 11.824], [2.022, 5.938, 5.927], [6.277, 7.185, 7.945], [8.442, 9.031, 11.065], [3.202, 4.806, 5.96], [3.911, 0.792, 6.63], [8.727, 9.536, 7.141], [6.556, 2.645, 9.4], [3.847, 7.892, 7.696], [8.084, 3.732, 15.784], [3.892, 2.138, 5.672], [4.679, 3.568, 7.684], [0.535, 7.675, 8.03], [0.061, 2.708, 6.221], [7.537, 6.362, 11.574], [7.195, 4.681, 5.722], [7.486, 8.92, 6.31], [1.434, 8.998, 8.274], [0.747, 5.16, 5.21], [2.502, 6.167, 19.41], [3.81, 9.864, 5.849], [0.045, 7.024, 9.41], [6.223, 10.324, 10.409], [6.22, 8.457, 12.26], [3.214, 1.779, 12.208], [7.202, 4.192, 7.26], [10.064, 4.243, 5.872], [10.031, 5.404, 11.384], [3.645, 5.684, 10.992], [5.148, 2.332, 8.613], [7.341, 6.294, 5.661], [0.371, 0.977, 8.476], [4.31, 2.621, 11.345], [2.188, 0.198, 10.185], [2.702, 7.331, 5.338], [9.688, 4.899, 7.323], [8.979, 2.593, 8.297], [5.714, 4.137, 5.244], [2.054, 5.778, 10.679], [4.074, 4.189, 11.446], [8.265, 5.038, 9.465], [9.943, 1.676, 7.345], [4.043, 6.599, 12.258], [5.21, 1.019, 7.626], [3.928, 9.776, 11.899], [9.87, -0.045, 23.29], [1.485, 10.308, 12.678], [8.101, 6.566, 17.619], [1.121, 2.348, 21.274], [2.873, 3.765, 21.756], [1.121, 1.102, 22.862], [8.126, 6.347, 22.866], [1.098, 4.764, 18.941], [6.373, 3.766, 21.755], [0.726, 2.374, 15.858], [5.227, 0.968, 14.532], [8.188, 5.125, 19.009], [2.574, 3.451, 19.668], [1.65, 9.548, 15.96], [8.082, -0.501, 14.732], [8.132, 7.596, 21.283], [10.158, 6.128, 19.083], [1.122, 4.876, 21.475], [9.874, 9.011, 21.768], [1.124, 7.597, 21.282], [1.412, 1.492, 19.281], [3.891, 6.299, 15.326], [9.877, 7.644, 23.245], [2.872, 7.645, 23.238], [8.122, 1.1, 22.86], [2.87, 2.398, 23.231], [3.352, 9.126, 14.746], [6.903, 0.555, 15.844], [9.871, 2.396, 23.236], [4.621, -0.373, 21.472], [9.692, 3.718, 19.648], [2.695, 8.279, 17.076], [5.102, 7.902, 17.992], [9.806, 1.065, 19.298], [4.481, 6.688, 19.368], [4.551, 8.262, 16.081], [4.624, 4.88, 21.467], [2.4, 1.041, 15.406], [6.37, 2.397, 23.226], [0.975, 2.756, 17.766], [2.87, 9.014, 21.765], [7.806, 8.024, 19.023], [2.877, 5.203, 23.284], [4.404, 5.047, 17.918], [8.124, -0.377, 21.476], [8.257, 1.156, 17.274], [9.623, 8.906, 19.477], [3.379, 1.003, 19.068], [2.872, -0.043, 23.287], [2.217, 3.54, 15.133], [1.12, -0.375, 21.477], [4.619, 2.353, 21.272], [6.372, 9.014, 21.764], [6.574, 6.329, 19.62], [6.374, 5.203, 23.283], [4.145, 2.774, 16.77], [8.128, 2.348, 21.274], [8.125, 4.876, 21.472], [8.016, 2.088, 19.055], [4.768, -0.468, 18.807], [4.62, 1.103, 22.856], [4.625, 6.349, 22.862], [9.873, 5.201, 23.288], [9.874, 3.763, 21.76], [7.837, 9.153, 17.332], [1.124, 6.348, 22.867], [6.693, 3.678, 19.641], [6.375, 7.645, 23.236], [3.22, 8.804, 19.673], [4.623, 7.602, 21.28], [6.37, -0.044, 23.285], [9.65, -0.29, 17.674], [9.926, 9.707, 13.525], [-0.031, 0.45, 15.688], [3.954, 2.141, 15.015], [8.666, 7.836, 13.383], [5.683, 5.728, 14.028], [8.315, 7.609, 15.734], [4.593, 3.905, 14.48], [0.795, 8.452, 14.476], [7.154, 2.485, 15.35], [7.926, 3.703, 11.576], [1.213, 7.978, 18.813], [1.224, -0.136, 18.04], [9.644, 3.432, 15.374], [2.467, 8.086, 13.121], [1.762, 5.263, 17.063], [7.568, 5.136, 15.112], [6.143, 1.194, 18.937], [6.18, 7.57, 15.108], [6.348, 9.165, 19.749], [5.201, -0.358, 16.794], [4.66, 2.874, 18.953], [3.361, 4.764, 16.308]]}, "notes_on_the_results": {"known_limit": "Where our DFT code holds a lanthanide's 4f shell in the core, it uses pslibrary's PAW files with an added f projector. That projector was set by agreement with VASP, so a repeat in VASP isn't wholly independent. "}, "run_times": ["melt and quench of 2 cells with the learned potential PET-MAD, 64 runs (166 atoms): 2,020 to 5,031 s each on 4 vCPUs (AMD EPYC, Intel Xeon).", "r²SCAN relaxation in our DFT code, 128 runs (166 atoms): 117 to 952 s each on 16 vCPUs (AMD EPYC, Intel Xeon).", "HSE06 single point in our DFT code, 4 runs (166 atoms): 514 to 1,185 s each on 16 vCPUs (AMD EPYC, Intel Xeon)."]}